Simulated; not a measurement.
{"formula": "Ba3Ag2In", "space_group": "Cmmm", "property": "electric field gradients and quadrupole couplings", "method": {"name": "r²SCAN", "program": "dft", "known_error": "In our tests on 74 crystals, 83 quadrupole couplings of various elements lay typically 10% from the measured ones, and within 25% four times in five, though small ones can be far off."}, "notes": ["The gradients are for atoms at rest. Vzz is the tensor's principal value of largest size. A coupling is the size of eQVzz/h, for the isotope's tabulated quadrupole moment Q (Stone, IAEA, INDC(NDS)-0833, 2021). A site's number counts its element's sites in the structure's order.", "Spin–orbit coupling is left out, which can move the gradients at and beside In. In our tests it moved some heavy elements' by next to nothing, and Bi's in Bi₂Se₃ by over half."], "caution": "Some of these results are doubtful; see the notes after them.", "structure": {"cell": {"a": 5.924, "b": 17.716, "c": 4.081}, "sites": [["Ba", "2a", 0, 0, 0], ["Ba", "4i", 0, 0.3299, 0], ["Ag", "4j", 0, 0.161, 0.5], ["In", "2c", 0.5, 0, 0.5]], "relaxed_in": "r²SCAN", "starting_structure": "a calculated one from the Alexandria database"}, "values": {"sites": {"Ba1": {"Vzz_1e21_V_per_m2": -5.46, "asymmetry": 0.3, "isotope": "137Ba", "quadrupole_coupling_size_MHz": 31.2, "highest_NQR_line_MHz": 15.8}, "Ba2": {"Vzz_1e21_V_per_m2": -3.02, "asymmetry": 0.41, "isotope": "137Ba", "quadrupole_coupling_size_MHz": 17.2, "highest_NQR_line_MHz": 8.84}, "Ag": {"Vzz_1e21_V_per_m2": -0.97, "asymmetry": 0.14}, "In": {"Vzz_1e21_V_per_m2": -7.54, "asymmetry": 0.94, "Vzz_axis": "along b", "isotope": "115In", "quadrupole_coupling_size_MHz": 141, "highest_NQR_line_MHz": 21.7}}}, "ground_state": {"method": "r²SCAN", "program": "dft", "energy_above_hull_meV_per_atom": 38, "magnetic_order": "none"}, "notes_on_the_results": {"notes": ["By Löwdin's projections, In's p orbital along the axis of Vzz holds 0.82 electrons, and the two across it 0.68 each on average. These counts move charge from anions to cations, so they compare only between sites with like neighbours, and to about 0.03 electron. In our tests an imbalance of under 0.2 electron followed the gradient poorly.", "At Ba1, Ba2 and Ag, a coarser mesh of k-points may change the gradient by up to a quarter, or by 0.04 × 10²¹ V/m² where it is small.", "Where the asymmetry is near 1, Vzz's sign and axis say little."]}, "run_times": {"this_property": ["r²SCAN single point with electric field gradients (6 atoms, 1,920 k-points): 22 s on 16 vCPUs (AMD EPYC).", "r²SCAN single point with electric field gradients (6 atoms, 864 k-points): 24 s on 4 vCPUs (AMD EPYC).", "r²SCAN single point (6 atoms, 384 k-points): 25 s on 4 vCPUs (AMD EPYC).", "Together these used 9.1 vCPU-minutes."]}}